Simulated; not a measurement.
{"formula": "Zr5MnSb2", "space_group": "I4/mcm", "property": "magnetic moments under pressure", "method": {"name": "r²SCAN, from cells of slightly less and more volume with the shape and atoms relaxed, at 0 K", "program": "dft", "known_error": "In our tests of r²SCAN on three strongly magnetic metals, the net moment's fall with pressure was within 12% of the measured one in two of them, but three times too small in YFe₂, and in 29 crystals whose d ln m/d ln V was 1 or more, another meta-GGA found no magnetic order in half, and typically differed by a factor of two in the rest."}, "notes": ["The values leave out spin–orbit coupling.", "The remaining notes are on the crystal's structure and ground state.", "r²SCAN can give a metal moments that are too large, or that the real one lacks, and can choose the wrong order."], "values": {"log_moment_slope_with_log_volume": 0.89, "hydrostatic_bulk_modulus_GPa": 111}, "structure": {"cell": {"a": 11.17, "c": 5.524}, "sites": [["Zr", "4b", 0, 0.5, 0.25], ["Zr", "16k", 0.0767, 0.2123, 0], ["Mn", "4a", 0, 0, 0.25], ["Sb", "8h", 0.1625, 0.6625, 0]], "relaxed_in": "r²SCAN", "starting_structure": "a calculated one, made by putting other elements into a structure from the Materials Project or the Crystallography Open Database and relaxing it with the learned potential PET-OMat"}, "ground_state": {"method": "r²SCAN", "program": "dft", "energy_above_hull_meV_per_atom": 4, "magnetic_order": "antiferromagnetic"}, "notes_on_the_results": {"notes": ["With 2% less and more volume (steps of 0.02 in ln V), and the shape and atoms relaxed, in the same magnetic order, the pressure changes by +2.31 and −2.13 GPa, which is a bulk modulus of 111 GPa. Each 1% of volume changes a by 0.29% and c by 0.43%.", "The integral of the spin density's size, which is 0.59 μB per atom, changes by −1.82% when squeezed and by +1.75% when stretched, so d ln m/d ln V is 0.89.", "The remaining notes are on the crystal's structure and ground state.", "Against the structure on which the magnetic orders were first compared, the lowest one's relaxation shifts atoms by up to 0.04 Å."]}, "run_times": {"this_property": ["r²SCAN relaxation in a fixed cell, 5 runs (32 atoms, 160 k-points, spin-polarised): from 3.4 min (2 steps) to 4.7 min (3 steps) on 16 vCPUs (Intel Xeon), summing to 19 min."]}}